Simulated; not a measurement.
{"material": "amorphous SiO₂/largely crystalline HfO₂ with an oxide layer of 50% Cs and 50% Te", "family": "dipole layers between amorphous silica and largely crystalline hafnia", "design": {"dopant": "Te", "codopant": "Cs", "share": 50}, "added_cations_1e14_per_cm2": {"Cs": 3.63, "Te": 3.63}, "method": "Learned potentials made this structure. NEP89 quenched the two films, and PET-MAD relaxed them, and then, with every mass set to 25 u, melted the middle of the stack at 5000 K, held it at 3200 K for 4.5 ps, cooled it to 1400 K in 9 ps and then to 100 K, and relaxed it. r²SCAN at 500 eV (PAW, Γ point, dipole correction) then relaxed it for up to 12 steps, towards 0.12 eV/Å. Atoms tagged 0 stayed where the potentials put them, and those tagged 2 moved as one body. The undoped stacks' and crystalline oxides' values were calculated beforehand in the DFT code, with the same PAW files. A threshold shift is the vacuum step of a blank, which is the same stack with a layer of HfO₂, less this stack's.", "check_against_measurements": "This method missed its check: for six elements, differences between mean shifts were 0.32 V off, where 0.25 was allowed and predicting no change gives 0.44. That supports a large change's direction, and not its size. The other quantities are unchecked. No measured shift was compared for Cs. No measured shift was compared for Te.", "limits": "There is no silicon channel, gate metal or fixed charge, and the layer was put at the interface by hand. The potentials have no explicit long-range electrostatics. PET-MAD's energies favour large dipoles more than r²SCAN's do, so it probably exaggerates differences between layers. The slab's free faces can set its gap. The melt's height is fixed by an assumed volume for each oxide, which the added thickness mostly repeats.", "note": "This is one small glass. Its step scatters from glass to glass by 0.6 to 1.2 V, depending on the layer, so only the mean of many is a prediction. A state's shares are as the DFT code divides it among the atoms, and another division would give other shares.", "zero_of_the_shifts": "The blank only adds HfO₂ to HfO₂, which should shift nothing, yet its vacuum step lies 0.26 ± 0.05 V from that of the stack with no layer, for an unknown cause. So the zero of these shifts is unsure by about that much, and those from the blank were mostly more negative than the measured ones.", "threshold_shift_of_all_cells_V": {"mean": -1.445, "standard_error": 0.093, "cells": 127, "mean_from_the_stack_with_no_layer": -1.183}, "r2SCAN": {"vacuum_step_hafnia_less_silica_eV": 0.718, "slab_gap_eV": 3.144, "highest_filled_state_shares": {"O": 0.95, "Si": 0.0, "Hf": 0.05, "Te": 0.0, "Cs": 0.0}, "lowest_empty_state_shares": {"O": 0.6, "Si": 0.2, "Hf": 0.02, "Te": 0.1, "Cs": 0.08}, "threshold_shift_V": -1.602, "largest_force_left_eV_per_angstrom": 0.536, "dopants": {"Cs": {"effective_coordination_number": 4.44, "oxygen_bond_angstrom": 2.986, "share_of_its_oxygens_on_Si": 0.18, "share_of_its_oxygens_on_Hf": 0.82}, "Te": {"effective_coordination_number": 3.27, "oxygen_bond_angstrom": 1.921, "share_of_its_oxygens_on_Si": 0.0, "share_of_its_oxygens_on_Hf": 0.92}}, "Si_O_Si_bridges": 47, "oxygens_on_one_Si": 2, "O_O_bonds": 0}, "structure_from_the_learned_potentials": {"cell_angstrom": [10.5, 10.5, 30.0], "elements": "O Si O O O O Si O O O Si O O Si O O Si Si Si O O Si O O O Si Si O Si O O O Si O O Si Si O O Si O Si O Si O O O O Si Si O O Si O O Si O O Si O O O O O O O Si O O O Si O O O Hf O O O O O Hf O O Hf O O Hf O O O Hf O O O Hf O O O Hf O Hf O O O O O O O O O O O Hf O O Hf Hf Hf O O Hf O O Hf Hf Hf Hf Hf Hf Hf O O O Hf Hf Hf O O O O O O Hf O O O Te O O O Te O Cs O O O Cs Te Cs Cs O Te", "tags": "010010001011001101110100101100110100100110001000000100100001011101101111112212221112112212212112212111222112122222112122222121222111111121111212111111111111111111", "positions_angstrom": [[7.891, 5.193, 6.256], [9.371, 1.749, 10.3], [6.822, 0.282, 7.985], [1.609, 0.13, 7.936], [1.731, 2.136, 10.168], [0.536, 1.276, 5.814], [8.693, 3.921, 6.92], [8.406, 7.182, 7.957], [3.524, 9.092, 11.837], [0.491, 7.145, 7.849], [8.81, 4.641, 10.028], [7.836, 1.703, 9.81], [2.058, 3.404, 5.306], [9.74, 7.282, 8.896], [9.606, 6.093, 10.07], [7.118, 8.869, 9.782], [4.563, 2.6, 8.194], [2.457, 7.958, 11.395], [3.467, 5.183, 12.618], [7.276, 4.788, 10.578], [5.439, 8.671, 7.689], [10.034, 9.308, 11.117], [3.94, 5.146, 5.167], [1.858, 6.798, 5.576], [2.595, 4.876, 9.503], [4.308, 0.776, 5.866], [5.992, 5.76, 10.895], [0.978, 8.713, 11.655], [6.03, 9.64, 8.839], [7.02, 7.79, 5.783], [3.05, 8.688, 20.984], [4.521, 1.03, 12.288], [7.302, 1.797, 8.252], [9.915, 8.731, 9.608], [4.41, 7.724, 5.421], [0.564, 7.515, 6.253], [7.198, 8.547, 11.363], [9.622, 7.086, 5.625], [4.414, 2.258, 5.117], [2.747, 3.453, 10.304], [9.879, 0.475, 11.258], [1.221, 1.483, 8.738], [6.127, 2.892, 8.292], [3.434, 6.524, 5.903], [5.0, 5.191, 12.035], [3.928, 3.719, 7.24], [5.436, 10.142, 5.508], [4.317, 1.161, 7.457], [8.194, 6.815, 6.376], [3.628, 3.622, 5.651], [8.135, 2.38, 6.968], [2.666, 6.604, 12.303], [0.884, 2.815, 6.235], [3.536, 6.479, 7.513], [10.13, 1.411, 8.926], [1.424, 10.497, 6.314], [8.848, 4.271, 8.48], [2.868, 0.084, 5.578], [5.616, 8.594, 6.072], [9.518, 3.338, 10.822], [0.703, 9.109, 5.995], [6.737, 7.021, 11.599], [2.727, 3.898, 11.868], [4.926, 10.206, 9.895], [10.112, 3.799, 6.146], [4.082, 2.763, 9.719], [3.458, 6.214, 9.094], [1.507, 2.741, 7.751], [5.022, 6.094, 9.634], [8.728, 8.732, 11.922], [4.747, 10.16, 11.533], [2.727, 7.475, 9.863], [3.278, 7.634, 18.69], [10.258, 3.314, 20.354], [10.098, 0.682, 23.354], [8.351, 10.066, 23.067], [5.028, 4.215, 18.701], [6.599, 9.744, 24.878], [8.35, 7.342, 22.875], [8.346, 2.092, 22.867], [1.466, 7.342, 20.646], [7.492, 3.805, 19.985], [8.37, 9.09, 19.252], [4.848, 8.596, 24.456], [9.985, 6.072, 21.244], [0.931, 6.086, 19.042], [1.347, 8.598, 24.459], [1.347, 4.819, 23.069], [8.524, 1.145, 19.136], [4.848, 10.066, 23.064], [8.347, 3.343, 24.453], [6.586, 8.77, 21.046], [8.349, 4.817, 23.067], [5.811, 3.313, 14.234], [8.205, 7.539, 20.8], [3.099, 2.051, 24.823], [3.103, 7.302, 24.832], [8.943, 4.317, 17.706], [6.598, 5.931, 23.358], [2.939, 0.809, 21.142], [9.833, 5.084, 19.454], [2.767, 3.369, 19.995], [4.846, 4.818, 23.068], [6.595, 7.303, 24.826], [6.597, 2.051, 24.821], [1.188, 0.922, 19.159], [4.961, 9.362, 19.284], [4.844, 7.343, 22.872], [3.297, 10.399, 17.342], [4.846, 2.092, 22.867], [10.094, 2.05, 24.826], [1.347, 10.067, 23.066], [3.098, 0.682, 23.352], [1.345, 7.345, 22.877], [4.749, 1.484, 19.111], [8.419, 2.32, 20.798], [8.349, 8.595, 24.458], [2.978, 10.026, 19.433], [3.097, 9.744, 24.879], [1.344, 2.094, 22.869], [4.846, 3.343, 24.453], [10.1, 9.742, 24.882], [10.095, 7.3, 24.835], [10.109, 10.03, 19.751], [10.097, 5.933, 23.361], [1.41, 2.092, 20.764], [1.346, 3.345, 24.455], [6.6, 0.68, 23.351], [3.097, 5.933, 23.36], [4.764, 1.1, 17.039], [1.199, 8.929, 19.167], [5.206, 0.636, 15.047], [6.814, 1.031, 21.152], [6.994, 4.906, 18.284], [4.818, 7.528, 20.726], [6.71, 10.236, 19.63], [6.597, 4.491, 24.881], [6.53, 6.28, 21.282], [7.899, 1.592, 15.03], [3.163, 6.2, 21.209], [6.744, 0.297, 17.424], [10.097, 4.49, 24.883], [4.724, 4.371, 15.712], [3.096, 4.491, 24.883], [3.872, 2.737, 16.368], [10.113, 8.563, 21.067], [8.072, 1.694, 17.045], [6.287, 5.463, 16.388], [8.287, 6.344, 19.141], [5.716, 6.677, 18.838], [4.608, 7.299, 17.426], [3.501, 4.921, 14.178], [2.118, 1.214, 13.718], [10.094, 0.892, 21.266], [3.625, 5.828, 16.695], [6.629, 2.882, 17.217], [1.342, 3.382, 17.271], [6.292, 1.534, 13.822], [1.132, 7.697, 16.6], [8.249, 4.982, 14.24], [6.153, 9.506, 12.132], [4.651, 3.12, 20.161]]}, "structure_after_r2SCAN": {"cell_angstrom": [10.5, 10.5, 30.0], "elements": "O Si O O O O Si O O O Si O O Si O O Si Si Si O O Si O O O Si Si O Si O O O Si O O Si Si O O Si O Si O Si O O O O Si Si O O Si O O Si O O Si O O O O O O O Si O O O Si O O O Hf O O O O O Hf O O Hf O O Hf O O O Hf O O O Hf O O O Hf O Hf O O O O O O O O O O O Hf O O Hf Hf Hf O O Hf O O Hf Hf Hf Hf Hf Hf Hf O O O Hf Hf Hf O O O O O O Hf O O O Te O O O Te O Cs O O O Cs Te Cs Cs O Te", "tags": "010010001011001101110100101100110100100110001000000100100001011101101111112212221112112212212112212111222112122222112122222121222111111121111212111111111111111111", "positions_angstrom": [[7.891, 5.193, 6.256], [9.364, 1.749, 10.306], [6.822, 0.282, 7.985], [1.609, 0.13, 7.936], [1.744, 2.119, 10.152], [0.536, 1.276, 5.814], [8.693, 3.921, 6.92], [8.406, 7.182, 7.957], [3.565, 9.012, 11.797], [0.491, 7.145, 7.849], [8.796, 4.646, 10.036], [7.836, 1.711, 9.798], [2.058, 3.404, 5.306], [9.74, 7.282, 8.896], [9.614, 6.09, 10.051], [7.118, 8.869, 9.77], [4.563, 2.6, 8.194], [2.445, 7.939, 11.369], [3.412, 5.164, 12.607], [7.264, 4.812, 10.57], [5.439, 8.671, 7.689], [10.026, 9.297, 11.108], [3.94, 5.146, 5.167], [1.858, 6.798, 5.576], [2.591, 4.854, 9.48], [4.308, 0.776, 5.866], [5.963, 5.757, 10.921], [0.973, 8.704, 11.622], [6.03, 9.64, 8.839], [7.02, 7.79, 5.783], [2.699, 8.143, 20.77], [4.403, 1.004, 12.274], [7.302, 1.797, 8.252], [9.904, 8.736, 9.589], [4.41, 7.724, 5.421], [0.564, 7.515, 6.253], [7.178, 8.56, 11.362], [9.622, 7.086, 5.625], [4.414, 2.258, 5.117], [2.747, 3.437, 10.297], [9.854, 0.463, 11.242], [1.221, 1.483, 8.738], [6.127, 2.892, 8.292], [3.434, 6.524, 5.903], [4.955, 5.175, 12.04], [3.928, 3.719, 7.24], [5.436, 10.142, 5.508], [4.317, 1.161, 7.457], [8.194, 6.815, 6.376], [3.628, 3.622, 5.651], [8.135, 2.38, 6.968], [2.615, 6.566, 12.239], [0.884, 2.815, 6.235], [3.536, 6.479, 7.513], [10.128, 1.422, 8.923], [1.424, 10.497, 6.314], [8.848, 4.271, 8.48], [2.868, 0.084, 5.578], [5.616, 8.594, 6.072], [9.51, 3.338, 10.816], [0.703, 9.109, 5.995], [6.667, 7.052, 11.592], [2.693, 3.878, 11.845], [4.922, 10.207, 9.881], [10.112, 3.799, 6.146], [4.086, 2.758, 9.712], [3.448, 6.204, 9.099], [1.507, 2.741, 7.751], [5.005, 6.076, 9.636], [8.72, 8.711, 11.9], [4.724, 10.158, 11.533], [2.693, 7.466, 9.824], [2.638, 8.06, 17.886], [9.924, 2.909, 20.618], [9.66, 0.275, 23.615], [7.913, 9.659, 23.328], [4.702, 3.975, 19.199], [6.161, 9.337, 25.14], [7.912, 6.935, 23.136], [7.908, 1.686, 23.129], [0.969, 6.938, 20.907], [7.3, 3.524, 20.262], [7.876, 8.777, 19.508], [4.41, 8.19, 24.717], [9.532, 5.701, 21.505], [0.558, 5.64, 19.375], [0.909, 8.191, 24.721], [0.909, 4.413, 23.331], [8.091, 0.832, 19.384], [4.41, 9.66, 23.326], [7.909, 2.936, 24.715], [5.995, 8.397, 21.152], [7.911, 4.41, 23.328], [5.653, 3.318, 14.386], [7.723, 7.214, 21.053], [2.661, 1.644, 25.084], [2.665, 6.895, 25.093], [8.617, 3.99, 17.955], [6.16, 5.524, 23.62], [2.483, 0.278, 21.324], [9.392, 4.655, 19.768], [2.486, 2.866, 20.308], [4.408, 4.412, 23.329], [6.157, 6.896, 25.088], [6.159, 1.644, 25.082], [0.699, 0.506, 19.371], [4.533, 9.142, 19.077], [4.406, 6.937, 23.133], [2.856, 10.81, 17.628], [4.408, 1.686, 23.128], [9.656, 1.643, 25.087], [0.909, 9.661, 23.328], [2.66, 0.275, 23.614], [0.907, 6.939, 23.138], [4.701, 1.264, 19.432], [8.06, 1.95, 21.095], [7.911, 8.189, 24.719], [2.417, 9.648, 19.358], [2.659, 9.337, 25.141], [0.906, 1.688, 23.131], [4.408, 2.936, 24.714], [9.662, 9.336, 25.144], [9.657, 6.894, 25.097], [9.643, 9.624, 19.987], [9.659, 5.526, 23.622], [1.041, 1.615, 21.03], [0.908, 2.939, 24.717], [6.162, 0.273, 23.613], [2.659, 5.527, 23.621], [4.538, 1.175, 17.3], [0.646, 8.471, 19.334], [4.916, 0.727, 15.253], [6.452, 0.633, 21.426], [6.559, 4.646, 18.597], [4.397, 7.008, 21.037], [6.212, 9.966, 19.814], [6.159, 4.085, 25.142], [6.12, 5.857, 21.502], [7.623, 1.566, 15.327], [2.693, 5.781, 21.48], [6.423, 0.105, 17.581], [9.659, 4.084, 25.144], [4.495, 4.46, 15.799], [2.658, 4.085, 25.144], [3.728, 2.87, 16.594], [9.639, 8.193, 21.331], [7.809, 1.469, 17.42], [6.131, 5.182, 16.669], [7.859, 6.038, 19.388], [4.987, 6.496, 19.03], [4.394, 7.523, 17.522], [3.338, 4.881, 14.152], [2.222, 1.441, 13.93], [9.667, 0.498, 21.517], [3.536, 6.01, 16.636], [6.362, 2.644, 17.616], [1.14, 2.919, 17.638], [6.142, 1.531, 14.098], [0.494, 6.916, 16.825], [8.304, 4.611, 15.004], [6.167, 9.561, 12.114], [4.36, 2.769, 20.573]]}, "run_times": ["melt and quench of 2 cells with the learned potential PET-MAD, 64 runs (162 atoms): 2,031 to 5,428 s each on 4 vCPUs (AMD EPYC, Intel Xeon).", "r²SCAN relaxation, 127 runs (162 atoms): 138 to 1,164 s each on 16 vCPUs (AMD EPYC, Intel Xeon).", "HSE06 single point, 4 runs (162 atoms): 661 to 1,314 s each on 16 vCPUs (AMD EPYC, Intel Xeon)."]}